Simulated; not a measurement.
{"formula": "Y3Al5", "space_group": "Cmcm", "property": "optical response and colour of a metal", "method": {"name": "r²SCAN", "program": "dft", "known_error": "In our tests on 21 metals, its reflectance near 633 nm missed the measured one by 4 percentage points in the median, but by 19 to 28 in copper, TiN and AuAl₂, and in an earlier test by 38 in VN."}, "notes": ["The spectrum is that of independent particles, without local fields or spin–orbit coupling. The free electrons' damping isn't calculated, but taken as 0.1 eV. The transitions between bands are smeared by 0.1 eV, and their lifetimes, which would smooth peaks and dips, are left out.", "A reflectance is a flat surface's at normal incidence, and the colour is that of its mirror reflection in daylight. They and ε are means over polarisations. The film is free-standing and has that mean ε, and the sunlight is AM1.5G. The sphere is far smaller than the wavelength, and a value for a range is a mean over photon energy.", "The lowest plasmon is taken as the first energy at which ε₁ rises through zero with an ε₂ under 2, or under 5 if that zero is sharp. The strongest peak of energy loss can lie far higher. Over 8 eV ε₁ often grazes zero, so the plasmon can be many eV wide, and another zero could have counted. Its energy hasn't been tested against measurement."], "values": {"unscreened_plasma_energy_of_free_electrons_eV": 3.31, "least_unscreened_plasma_energy_over_polarisations_eV": 2.71, "polarisation_of_plasmon_and_onset": "along c", "lowest_plasmon_eV": 13.97, "interband_onset_eV": null, "reflectance_percent": {"450 nm": 48, "550 nm": 49, "633 nm": 52, "650 nm": 53}, "permittivity_at_633_nm": {"ε1": -1.5, "ε2": 15}, "interband_ε2": {"0.5 eV": 73, "0.75 eV": 47, "1 eV": 38, "1.25 eV": 25, "1.5 eV": 18, "2 eV": 15, "3 eV": 13, "5 eV": 8.8}, "plasmonic_quality_−ε1/ε2_at_633_nm": 0.1, "colour_CIELAB": {"L*": 75, "a*": 1, "b*": 1, "C*": 2}, "sunlight_absorbed_by_an_opaque_piece_percent": 42, "daylight_through_a_10_nm_film_percent": 30, "width_of_hyperbolic_range_eV": 0.0, "absorption_of_a_small_sphere_in_water_um2_per_um3": {"400 to 700 nm": 17, "700 to 1350 nm": 6.3}, "mean_interband_ε2_from_800_to_2500_nm": 37}, "structure": {"cell": {"a": 9.456, "b": 7.611, "c": 9.818}, "sites": [["Y", "4c", 0, 0.1411, 0.25], ["Y", "8e", 0.2981, 0, 0], ["Al", "4c", 0, 0.533, 0.25], ["Al", "8f", 0, 0.1848, 0.5589], ["Al", "8g", 0.205, 0.7938, 0.25]], "relaxed_in": "r²SCAN", "starting_structure": "a guess, made by putting other elements into another crystal's structure, and relaxing or resizing it with learned potentials"}, "ground_state": {"method": "r²SCAN", "program": "dft", "energy_above_hull_meV_per_atom": 56, "magnetic_order": "none"}, "notes_on_the_results": {"notes": ["The free electrons' plasma energy is 3.31 eV (3.3 along a, 2.7 along b and 3.8 along c). The plasmon is given for light polarised along c, where the crystal conducts best. That polarisation's ε₁ first rises through zero at 1.46 eV, but with an ε₂ of 16 that is too damped to count as a plasmon. The lowest zero that is sharp, or has little loss, is the plasmon at 13.97 eV.", "For light polarised along c, the ε₂ of the transitions between bands is already over 1 at 0.3 eV, the lowest energy that is looked at, so no onset is given. A clear window, in which it stays under 1 just above the plasmon, is looked for only where the plasmon lies under 5 eV.", "At 633 nm, by axis, ε is −3.4 + 13i along a, −3.7 + 14i along b and 2.7 + 18i along c. Depending on the polarisation, it reflects 53% along a, 54% along b and 49% along c, a contrast of 5 points.", "The absorption of a small sphere of it in water has no strong, clear peak between 0.5 and 5 eV, but rises to 61 μm² per μm³ by 5 eV. The sphere's plasmon needs ε₁ near −3.5 and a small ε₂.", "From 1.46 eV to 3.15 eV, ε₁ is negative for one polarisation and positive for another, and that is the widest of several such stretches. But to count as hyperbolic it has to be larger in size than ε₂ in both, and no such range is 0.05 eV wide. Within that stretch it comes nearest at 1.76 eV, where ε is −6.1 + 16i along a, −6.0 + 17i along b and 4.2 + 16i along c."]}, "run_times": {"this_property": ["r²SCAN single point with independent-particle optics (16 atoms, 192 k-points, 48-point k-mesh for the optics, 180 bands, k·p interpolation between the k-points): 37 s on 16 vCPUs (AMD EPYC)."]}}